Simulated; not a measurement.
{"formula": "Li2CdGeO4", "space_group": "Pmn2_1", "property": "orbital make-up of the electronic states", "method": {"name": "r²SCAN, with Löwdin's projections of the states", "program": "our DFT code", "known_error": "In our tests on 61 crystals, our DFT code and VASP agreed within 0.05 eV on a centre and 1 point on a share nine times in ten, but another choice of orbitals often changes a share by 10 to 60% of itself, and typically moves a centre by 0.1 eV, or by 0.3 for an early metal's d and 0.7 for a metal's p."}, "notes": ["Our DFT code projects the states on free atoms' orbitals, made orthogonal by Löwdin's method, and our own script averages over energy, so counts and shares are approximate.", "A shell's centre is the mean energy of the middle 80% of its filled states, over all its element's atoms, and its marks are the means around their 10% and 90% points. Its count includes its share of the bonds, so a formally empty shell has one too.", "What a shell has below the lowest energy that is counted, as in the 2s bands of N, O and F, is left out, so its count can be short.", "In our tests against measurement (in arXiv:1505.05245 and arXiv:2007.11150), r²SCAN put the d states of Zn and Cd 1.6 to 3.2 eV too high.", "Energies are from the valence-band top, and states are counted down to −12 eV, or −17 for Cd 4d and Ge 4s. A shell may have gaps between its marks, so its centre is a mean and needn't be a level. Weight in a distant band can pull a mark far out, and the centre too.", "The shares of the highest filled and the lowest empty state are means over any states that are degenerate with them. Those within 0.3 eV can differ, since a flatter band nearby can outweigh that state.", "The remaining notes are on the crystal's structure and ground state.", "The gap in r²SCAN is typically 20 to 30% too narrow, by our tests."], "caution": "Some of these results are doubtful; see the notes after them.", "values": {"filled_shells": {"Cd 4d": {"electrons_per_atom": 9.9, "centre_eV": -5.99, "lower_mark_eV": -6.5, "upper_mark_eV": -4.1}, "Ge 4s": {"electrons_per_atom": 0.5, "centre_eV": -6.09, "lower_mark_eV": -6.9, "upper_mark_eV": -5.0}, "Ge 4p": {"electrons_per_atom": 1.0, "centre_eV": -3.17, "lower_mark_eV": -4.9, "upper_mark_eV": -2.1}, "O 2p": {"electrons_per_atom": 5.2, "centre_eV": -1.62, "lower_mark_eV": -4.6, "upper_mark_eV": -0.3}}, "shares_within_0.3_eV_of_the_valence_band_top_percent": {"O 2p": 92, "Cd 4d": 6, "the rest": 2}, "shares_within_0.3_eV_of_the_conduction_band_bottom_percent": {"O 2p": 12, "Ge 4s": 5, "the rest": 83}, "shares_of_the_highest_filled_state_percent": {"O 2p": 91, "Cd 4d": 7, "the rest": 2}, "shares_of_the_lowest_empty_state_percent": {"O 2p": 9, "Ge 4s": 5, "the rest": 86}}, "structure": {"cell": {"a": 6.656, "b": 5.436, "c": 5.13}, "sites": [["Li", "4b", 0.25, 0.1705, 0], ["Cd", "2a", 0, 0.6834, 0.0039], ["Ge", "2a", 0, 0.3143, 0.4935], ["O", "2a", 0, 0.2957, 0.1507], ["O", "2a", 0, 0.6315, 0.5733], ["O", "4b", 0.2124, 0.1649, 0.6222]], "relaxed_in": "r²SCAN", "starting_structure": "a measured one from the Crystallography Open Database"}, "ground_state": {"method": "r²SCAN", "program": "our DFT code", "energy_above_hull_meV_per_atom": 0, "magnetic_order": "none"}, "notes_on_the_results": {"notes": ["The rest of the states lies in shells that aren't named, such as most elements' outer s, or in no orbital, as between the atoms. At the conduction-band bottom it is so large that the named shells are a poor description. Most metals' empty p shells aren't projected on, so their neighbours' counts and shares take in part of that weight."]}, "run_times": {"this_property": ["Our DFT code, r²SCAN single point with density of states (16 atoms, 100 k-points, 990-point k-mesh for the density of states): 27 s on 16 vCPUs (AMD EPYC)."]}}